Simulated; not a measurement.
{"formula": "GdRu2Ge2", "space_group": "I4/mmm", "property": "surface energy and work function", "of": {"face": "(1 0 1)", "termination": "half a plane of Gd, with Ru at 0.98 Å beneath it as cut"}, "method": {"name": "r²SCAN on a slab", "program": "dft", "known_error": "In our r²SCAN tests on four faces of Fe and Ni, work functions were 0.25 to 1.0 eV too low, and Fe's mean surface energy matched measurement; other magnets' are untested."}, "notes": ["The slab was started in the crystal's magnetic order, and no other was tried at the face.", "The surface stress is rough: in our test on one face of a metal, it went from 0.8 to 1.9 N/m with the mesh and the thickness.", "The moments are sizes, for each element's outermost atoms, however deep those lie. Each is within a sphere whose radius is about 0.4 of its atom's shortest bond, so a change in that bond at the face changes the value by that alone.", "The cut leaves half of one plane on each side, and a face that ends in a whole plane can have very different values.", "The cut breaks 17.5 Gd–Ge (3.27 Å), 17.5 Gd–Ru (3.25 Å), 8.8 Ru–Ge (2.42 Å) and 8.8 Ru–Ru (3.01 Å) bonds per nm², for the two new faces together.", "The slab is bare and stoichiometric. A learned potential (PET-OMat, with Tb for Gd) chose its cut and starting positions, from which r²SCAN relaxed it. A reconstruction may have been missed, and no other thickness was tried.", "The remaining notes are on the crystal's structure and ground state.", "r²SCAN can choose the wrong magnetic order in a metal."], "caution": "The crystal's structure or ground state is in some doubt; see the notes after the results.", "values": {"surface_energy_J_per_m2": 2.03, "work_function_eV": 3.72, "tensile_surface_stress_averaged_over_directions_N_per_m": 0.4, "outer_atoms_move_out_from_slab_middle_A": {"Gd": -0.41}, "moment_within_spheres_of_topmost_atoms_μB": {"Gd": 7.1}, "their_moment_within_spheres_in_the_crystal_μB": {"Gd": 7.11}}, "structure": {"cell": {"a": 4.251, "c": 9.854}, "sites": [["Gd", "2a", 0, 0, 0], ["Ru", "4d", 0, 0.5, 0.25], ["Ge", "4e", 0, 0, 0.3682]], "relaxed_in": "r²SCAN", "starting_structure": "a calculated one from the Open Quantum Materials Database", "slab": {"atoms": 30, "thickness_A": 11.7, "surface_cell": {"a": 4.25, "b": 10.73, "gamma": 90.0}}}, "ground_state": {"method": "r²SCAN", "program": "dft", "energy_above_hull_meV_per_atom": 0, "magnetic_order": "ferromagnetic", "kind_of_order_is_decided_in_this_method": false}, "notes_on_the_results": {"notes": ["Another cut of this face gives 1.95 J/m².", "The remaining notes are on the crystal's structure and ground state.", "The magnetic order is undecided, since the lowest states are too close to rank with confidence."]}, "run_times": {"this_property": ["The learned potential PET-OMat, first guess at the structure, which DFT may not use (5 atoms): 8 s on 4 vCPUs (AMD EPYC).", "The learned potential PET-OMat, screening and relaxations of candidate slabs, 3 runs (at most 96 atoms): from 30 s (1 face) to 2.2 min (12 faces) on 16 vCPUs, summing to 3.5 min.", "r²SCAN relaxation in a fixed cell, 5 runs (spin-polarised, cell with vacuum): from 36 s (15 atoms, 81 k-points, 5 steps) to 4.7 min (30 atoms, 36 k-points, 5 steps) on 16 vCPUs (Intel Xeon), summing to 8.9 min.", "r²SCAN single point, 9 runs (spin-polarised): from 23 s (5 atoms, 2,366 k-points) to 6.0 min (30 atoms, 78 k-points, cell with vacuum) on 16 vCPUs (Intel Xeon), summing to 17 min.", "r²SCAN single point (5 atoms, 2,275 k-points, spin-polarised): 2.1 min on 4 vCPUs (Intel Xeon).", "Together these used 8.0 vCPU-hours.", "These runs were for 5 cuts of its faces together."]}}